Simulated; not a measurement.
{"property": "binding energies and charge levels of a defect pair", "host": "zinc-blende InP", "formula": "InP", "space_group": "F-43m", "defect": "N on a site of P next to O on a site of P", "symbol": "N_P–O_P", "method": "The defects' values and the gaps are calculated by DFT, and not measured. The main ones are the hybrid HSE06's, with r²SCAN's beside them where those were obtained. The program is the DFT code, a plane-wave PAW code, at 420 eV, with one mean-value k-point in each supercell. In every functional the cell is held at r²SCAN's lattice, and the host's sites and the distances between them are r²SCAN's. At each charge r²SCAN relaxed many starts in the small cell (sites, bonds made or broken, spins and random moves), and the best of those in the main cell. HSE06 then relaxed the best few at the charges that might be stable, with further starts where a carrier might settle on one atom. In the main cell the lowest states' energies add r²SCAN's change from that k-point to a 2×2×2 mesh. Charged cells have Kumagai and Oba's correction (Phys. Rev. B 89, 195205), by our own code, with the static permittivity. Band edges are the perfect crystal's in the same functional, a hybrid's from a coarse mesh plus r²SCAN's change to a fine one, and they aren't shifted to the measured gap. As a check of the size, r²SCAN's lowest structures were relaxed again in the large cell. There is no spin–orbit coupling, dispersion term or vibrational energy. Each run's spin is collinear and fixed. Open shells with no net spin were tried only on dangling bonds in a covalent crystal, or where some moments had turned over by themselves. Holes on separate anions were mostly tried only with parallel spins, so their net spin is undecided.", "known_error": "Against 60 measured levels of pairs, most of them in Si and none a deep one in an oxide, this method's HSE06 missed by 0.09 eV on average and by at most 0.42, so close levels or spins may be in the wrong order, and 14 of the 60 came out metastable or at or beyond a band's edge. Against 18 measured binding energies HSE06 missed by 0.21 eV on average and by at most 0.74, nearly always binding too strongly. Other functionals' values weren't checked against measurements. Levels in wide-gap oxides and nitrides are probably less sure, since they move with the share of exact exchange. The large cell moved about 95% of r²SCAN's levels and bindings by 0.09 eV or less, though it tends to move a layered host's further. Searching 61 defects again, with three times the random moves, found a lower state in HSE06 for 5 of them, by 0.2 to 0.5 eV, and at 7 of 183 stable charges.", "definitions": "The two parts are nearest neighbours of their kinds of site, and an interstitial lies beside its partner or on an atom beside it. A binding energy is the separate parts' energy less the pair's, so it's positive where they attract. At a fixed charge the parts share it in the cheapest way that their counted states allow, which may leave a hole (h⁺) or an electron (e⁻) to the crystal. At a given Fermi level each has its own stable charge, and electrons come and go at that level. A neutral defect is the lowest of its neutral state and its charged ones with their carriers given to the crystal, at the band's edge or self-trapped. Each charge has the lowest sites, shape and spin that were found for it, so a level may join states on unlike sites. Levels are thermodynamic. Stable charges, structures and unlabelled values are HSE06's. A level at or just beyond an edge is of a localised state, and may lie inside the real gap, above all where HSE06's is too narrow. Another functional's values are for the same charges, from its own valence band, and may lie outside its own gap. They're left out where no such state was obtained in it, or its lowest isn't counted. A state isn't counted if a carrier has over 30% of its weight spread on the far half of the atoms, so shallow, hydrogen-like levels are missing, and such a donor or acceptor shows as charged across the gap. Nor is one in which the host breaks down at an extreme charge, by joining its anions with more holes than the parts bring or by further atoms leaving their sites, though most that have a milder charge's shape do count, as do most pairs with v_O at +2. Such states weren't searched in full. A state's energy is its cell's less the perfect cell's, with its electrons exchanged at the valence band's top and no reservoir for its atoms. Its nearest atoms are in Å from its middle. An atom's moment is the spin in its share of the cell, which can be a neighbour's dangling bond's. A small v is a vacancy.", "notes_with_values_in_HSE06_unless_they_name_another_method": [], "band_gap_eV": {"HSE06": 1.35, "r2SCAN": 1.03}, "binding_energies": {"at_fixed_charge": [{"reaction": "N_P(0) + O_P(+1) → N_P–O_P(+1)", "binding_eV": {"HSE06": 0.13, "r2SCAN": 0.02, "r2SCAN_in_the_large_cell": 0.02}}, {"reaction": "N_P(0) + O_P(0) → N_P–O_P(0)", "binding_eV": {"HSE06": 0.12, "r2SCAN": 0.05, "r2SCAN_in_the_large_cell": 0.05}}, {"reaction": "N_P(0) + O_P(0) + e⁻ → N_P–O_P(-1)", "binding_eV": {"HSE06": 0.24}}], "by_fermi_level_in_HSE06": [{"fermi_level": "the valence band's top", "reaction": "N_P(0) + O_P(+1) → N_P–O_P(+1)", "binding_eV": {"HSE06": 0.13}}, {"fermi_level": "mid-gap", "reaction": "N_P(0) + O_P(+1) → N_P–O_P(+1)", "binding_eV": {"HSE06": 0.13}}, {"fermi_level": "the conduction band's bottom", "reaction": "N_P(0) + O_P(0) + e⁻ → N_P–O_P(-1)", "binding_eV": {"HSE06": 0.24}}], "between_neutral_defects_in_HSE06": {"binding_eV": {"HSE06": 0.12}, "with_their_carriers_in_the_crystal": []}, "further_apart_in_r2SCAN": {"charge": 1, "about": "Some pairings beyond nearest neighbours, on the nearest pair's kinds of site, each relaxed once at its spin, with no search. A negative energy means that it's bound more strongly.", "pairings": [{"sites_apart_Å": 5.91, "energy_above_the_nearest_pair_eV": {"r2SCAN": 0.0}}]}}, "stable_charges_in_HSE06": [1, 0, -1], "charge_transition_levels": [{"transition": "(+1/0)", "above_valence_band_eV": {"HSE06": 1.15, "r2SCAN": 0.84, "r2SCAN_in_the_large_cell": 0.83}, "below_conduction_band_in_HSE06_eV": 0.2}, {"transition": "(0/-1)", "above_valence_band_eV": {"HSE06": 1.24, "r2SCAN": 0.97, "r2SCAN_in_the_large_cell": 0.97}, "below_conduction_band_in_HSE06_eV": 0.12}], "parts_alone": {"N_P": {"stable_charges_in_HSE06": [0], "charge_transition_levels": []}, "O_P": {"stable_charges_in_HSE06": [1, 0], "charge_transition_levels": [{"transition": "(+1/0)", "above_valence_band_eV": {"HSE06": 1.14, "r2SCAN": 0.87, "r2SCAN_in_the_large_cell": 0.86}, "below_conduction_band_in_HSE06_eV": 0.21}], "levels_at_or_just_beyond_an_edge_in_HSE06": [{"transition": "(0/-1)", "above_valence_band_eV": {"HSE06": 1.43, "r2SCAN": 1.14, "r2SCAN_in_the_large_cell": 1.12}, "below_conduction_band_in_HSE06_eV": -0.08}]}}, "states": [{"method": "HSE06, with r²SCAN's change to the finer mesh in its energy", "charge": 1, "stable_for_fermi_levels_eV": [0.0, 1.15], "net_spin_μB": 0, "structure": "One N lies on a 4-fold site of P, with 4 In at 2.15 to 2.29 Å. One O lies 0.47 Å from a 4-fold site of P, with 3 In at 2.19 to 2.20 Å. Those two atoms are 4.67 Å apart.", "energy_eV": {"HSE06": 564.048}, "of_which_Kumagai_Oba_correction_eV": 0.038, "nearest_atoms": ["N -1.65 1.65 0.14", "O 1.65 -1.65 -0.14", "In -0.57 0.57 1.66", "In 2.77 -2.77 1.37", "In 0.12 -2.76 -1.26", "In 2.76 -0.12 -1.26", "In -0.29 2.90 -1.17", "In -2.90 0.29 -1.17", "In -2.98 2.98 1.43"], "next_state_found": {"method": "HSE06, with r²SCAN's change to the finer mesh in its energy", "higher_by_eV": {"HSE06": 0.05}, "net_spin_μB": 0, "structure": "One N lies on a 4-fold site of P, with 4 In at 2.23 to 2.26 Å. One O lies 0.63 Å from a 4-fold site of P, with 3 In at 2.20 to 2.21 Å. Those two atoms are 3.62 Å apart."}}, {"method": "HSE06, with r²SCAN's change to the finer mesh in its energy", "charge": 0, "stable_for_fermi_levels_eV": [1.15, 1.24], "net_spin_μB": 1, "structure": "One N lies on a 4-fold site of P, with 4 In at 2.22 to 2.25 Å. One O lies 0.55 Å from a 4-fold site of P, with 3 In at 2.17 to 2.18 Å. Those two atoms are 4.79 Å apart. Its largest moments, in μB, are 0.34 on In and 0.10 on N.", "energy_eV": {"HSE06": 565.197}, "of_which_Kumagai_Oba_correction_eV": 0, "nearest_atoms": ["N -1.69 1.69 0.13", "O 1.69 -1.69 -0.13", "In 2.77 -2.77 1.42", "In 2.72 -0.09 -1.21", "In 0.09 -2.72 -1.21", "In -2.95 2.95 1.45", "In -0.33 2.91 -1.14", "In -2.91 0.33 -1.14", "In -0.35 0.34 1.34"]}, {"method": "HSE06, with r²SCAN's change to the finer mesh in its energy", "charge": -1, "stable_for_fermi_levels_eV": [1.24, 1.35], "net_spin_μB": 0, "structure": "One N lies on a 4-fold site of P, with 4 In at 2.18 to 2.35 Å. One O lies 0.71 Å from a 4-fold site of P, with 3 In at 2.13 to 2.17 Å. Those two atoms are 4.98 Å apart.", "energy_eV": {"HSE06": 566.433}, "of_which_Kumagai_Oba_correction_eV": 0.132, "nearest_atoms": ["N -1.76 -1.75 -0.12", "O 1.76 1.75 0.12", "In 2.77 2.77 -1.47", "In 2.61 0.03 1.12", "In 0.03 2.61 1.11", "In -2.98 -2.97 -1.45", "In -2.96 -0.39 1.12", "In -0.39 -2.95 1.12", "In -0.25 -0.24 -1.09"], "next_state_found": {"method": "HSE06, with r²SCAN's change to the finer mesh in its energy", "higher_by_eV": {"HSE06": 0.09}, "net_spin_μB": 0, "structure": "One O lies between the sites, with 3 In at 2.09 to 2.26 Å. One N lies on a 4-fold site of P, with 4 In at 2.22 to 2.25 Å. A 4-fold site of P is empty, 1.00 Å from the O and 4.25 Å from the N. Those two atoms are 3.36 Å apart. Of the host's other atoms, these have drawn together: In–In from 4.18 to 3.06 Å."}}], "search": {"charges_tried": [-3, -2, -1, 0, 1, 2, 3], "r2SCAN_relaxations_in_the_small_cell": 338, "r2SCAN_relaxations_in_the_main_cell": 43, "HSE06_relaxations": 12}, "host_crystal": {"lattice": "relaxed in r²SCAN", "primitive_cell_Å": ["2.9536 -2.9536 0.0000", "-2.9536 0.0000 -2.9536", "2.9536 2.9536 0.0000"], "atoms_Å": ["In 0.0000 0.0000 0.0000", "P 1.4768 -1.4768 -1.4768"], "static_permittivity_in_r2SCAN_xx_yy_zz": [12.7, 12.7, 12.7], "supercells": {"small": {"atoms": 64, "nearest_image_Å": 11.8}, "main": {"atoms": 216, "nearest_image_Å": 17.7, "matrix": [[-3, -6, -3], [-3, 0, 3], [-3, 0, -3]], "k_point": [0.23, -0.23, -0.25]}, "large": {"atoms": 512, "nearest_image_Å": 23.6}}}, "run_times": ["search of many r²SCAN relaxations, four at a time, in the small cell, 10 runs (64 atoms): 940 to 1,671 s each on 16 vCPUs (AMD EPYC).", "r²SCAN relaxation, in the main cell, 44 runs: 4 to 19 s each on one H100.", "HSE06 band edges, in the primitive cell (2 atoms): 10 s on 32 vCPUs (AMD EPYC).", "r²SCAN band edges, in the primitive cell, 2 runs (2 atoms): 5 to 24 s each on 32 vCPUs (AMD EPYC).", "HSE06 relaxation, in the main cell, 13 runs: 12 to 37 s each on one H100.", "r²SCAN relaxation, in the main cell: 406 s on 16 vCPUs (AMD EPYC).", "r²SCAN single point, in the main cell on 2×2×2 k-points, 22 runs: 8 to 16 s each on one H100.", "r²SCAN single point, in the main cell, 6 runs: 4 to 6 s each on one H100.", "r²SCAN relaxation, in the large cell, 4 runs: 12 to 29 s each on one H100."]}